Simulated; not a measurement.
{"formula": "CsYTe3O8", "space_group": "R-3", "property": "the gap and the moments in a hybrid functional", "method": {"name": "a hybrid functional, starting from the crystal as relaxed in r²SCAN", "program": "dft", "settings": {"hybrid": "B3LYP"}, "run_in": "B3LYP", "as_run": ["The DFT code calculated the crystal as relaxed in r²SCAN, with no atom moved, in B3LYP, which has 20% exact exchange at every range, with parameters fitted to molecules."], "in_general": "Bands and any moments are made self-consistent in the hybrid from the ground state's magnetic order, with atoms held and without spin–orbit coupling. The less a crystal screens, the more exact exchange it needs. In our tests against 125 nonmagnetic solids' measured gaps, HSE06 was mostly nearer where PBE0 gave under 5 eV, which averaged 0.5 too wide. PBE0 was nearer above. Beyond 6.5 eV both fell short. The DFT code gives the levels and the moments, and our own scripts find the band edges among them."}, "notes": ["The DFT code calculated the crystal as relaxed in r²SCAN, with no atom moved, in B3LYP, which has 20% exact exchange at every range, with parameters fitted to molecules."], "structure": {"cell": {"a": 7.341, "c": 29.149}, "sites": [["Cs", "6c", 0, 0, 0.1422], ["Y", "3a", 0, 0, 0], ["Y", "3b", 0, 0, 0.5], ["Te", "18f", 0.0011, 0.4972, 0.9402], ["O", "6c", 0, 0, 0.261], ["O", "6c", 0, 0, 0.383], ["O", "18f", 0.0062, 0.2486, 0.9515], ["O", "18f", 0.0413, 0.5244, 0.1227]], "relaxed_in": "r²SCAN", "starting_structure": "a measured one from the Crystallography Open Database"}, "values": {"band_gap_by_B3LYP_in_eV": 5.09}, "notes_on_the_results": {"notes": ["Band gap (B3LYP): 5.09 eV, indirect, from a point near k = (0, 0.39, 0.55) to a point near k = (0.65, −0.29, 0.49). The least direct gap is 5.15 eV, at a point near k = (0.48, −0.19, 0.17). r²SCAN's own gap is 3.85 eV, and its least direct gap is 3.90 eV. Here k is in the reciprocal axes of the conventional cell."]}, "run_times": {"this_calculation": ["B3LYP single point with band energies (26 atoms, 16 k-points, bands at 5 k-points): 30 s on 16 vCPUs (AMD EPYC)."]}}